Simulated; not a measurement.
{"material": "NbS on β-Ga₂O₃(001)", "family": "contacts to zinc oxide and gallium oxide", "design": {"semiconductor": "beta-Ga2O3", "face": "(001)", "contact": "NbS"}, "name": "NbS on β-Ga₂O₃(001)", "semiconductor": "beta-Ga2O3", "semiconductor_face": "(001)", "contact": "NbS", "contact_structure": "relaxed from COD 1539266", "contact_space_group": "P6_3/mmc", "spin": "none, so any magnetic order is left out", "terminating_element": null, "segregated_element": null, "method": "Periodic cells of alternating semiconductor and contact, each with two interfaces and its own orientation of the contact, which takes the strain. The learned potential PET-MAD chose each cell's endings and arrangement. The DFT code then relaxed all but the semiconductor's middle in r²SCAN (PAW, 480 eV). A barrier joins r²SCAN's Fermi level to the bulk's HSE06 band edges through the electrostatic potential in that middle. It and the interface energy are means of the cell's two interfaces. The interface energy is against the bulk semiconductor and the strained contact, whose strain energy is the learned potential's, at the chemical potentials given, which are in the middle of any range that is left free, and against the pure element for any added atoms. That with no reservoir has each cell at the potentials that favour it least, of those that the two crystals allow. A relaxation has settled once its forces are under 0.12 eV/Å and the next step promises under 0.03 eV, or once they are under 0.35 eV/Å and two steps have gained under 0.03 eV.", "check_against_measurements": {"summary": "This method failed its comparison with measurements on such contacts. Against published electron barriers of 28 contacts on ZnO and β-Ga₂O₃, it was 0.57 eV off (root mean square), and 0.28 eV too low on average. The difference between two contacts was 0.75 eV off, which is worse than the 0.25 eV of predicting none, as it makes barriers vary with the metal far more than measured ones do. Compounds and interface energies are unchecked. That comparison came before the search was made to favour stoichiometric faces, and a rerun of most of its cases was still worse than predicting none. The calculated gaps of ZnO and β-Ga₂O₃ are only 2.50 and 4.19 eV, against a measured 3.35 (as quoted in Allen's thesis, University of Canterbury, 2008) and 4.88 (as quoted by Mock et al., Physical Review B 96, 245205, 2017), so hole barriers are probably too low. So these values are this method's, and aren't known to be a real contact's.", "properties": {}}, "notes": ["every interface is clean and at 0 K; the search lets the outer 3 to 4 Å of each crystal mix, which for a reactive metal can take up most or all of the contact, as that may be only 11 Å thick", "the search is short and can miss the lowest arrangement, and the barriers have no image lowering or band bending", "the k-mesh is shifted to leave out the zone's centre, so states at a band's very edge aren't sampled; a negative barrier means that the Fermi level lies in the band, and its size is rough", "in choosing the cells, any more or less O than a stoichiometric face has was priced at whichever end of the semiconductor's range of chemical potentials favours it least"], "caution": "Some of these results are doubtful; see the notes after them.", "electron_barrier_eV": -0.02, "hole_barrier_eV": 4.21, "hse06_band_gap_eV": 4.19, "interface_energy_J_per_m2": -0.91, "interface_energy_with_no_reservoir_J_per_m2": 0.66, "values_are": "means over the cells", "cells_without_a_result": 0, "barrier_standard_error_eV": 0.19, "barrier_standard_error_is": "from the 0.27 eV by which such a contact's cells usually scatter", "chemical_potentials_against_the_elements_eV": {"Ga": -2.61, "O": -1.74, "Nb": -1.07, "S": -1.07}, "cells": [{"contact_face": "(0001)", "contact_strains_percent": [4.8, -5.6], "area_angstrom2": 55.9, "formula": "Ga48Nb23O78S24", "electron_barrier_eV": -0.01, "hole_barrier_eV": 4.19, "interface_energy_J_per_m2": -1.07, "k_mesh": [4, 4, 1], "largest_force_eV_per_angstrom": 0.065, "relaxation_settled": true, "thickest_mixed_layer_angstrom": 0.0, "contact_atoms": 47, "contact_atoms_over_3.6_angstrom_from_the_semiconductors": 31, "structure_from_the_learned_potential": {"lattice_angstrom": [[-1.519, 6.128, 0.0], [-9.115, 0.0, 0.0], [2.674, -1.572, 38.296]], "species": ["S", "S", "S", "S", "S", "S", "Nb", "Nb", "O", "O", "O", "O", "O", "O", "Ga", "Ga", "Ga", "O", "O", "O", "Ga", "Ga", "Ga", "O", "O", "O", "O", "O", "O", "Ga", "Ga", "Ga", "O", "O", "O", "Ga", "Ga", "Ga", "O", "O", "O", "O", "O", "O", "Ga", "Ga", "Ga", "O", "O", "O", "Ga", "Ga", "Ga", "O", "O", "O", "O", "O", "O", "Ga", "Ga", "Ga", "O", "O", "O", "Ga", "Ga", "Ga", "O", "O", "O", "O", "O", "O", "Ga", "Ga", "Ga", "O", "O", "O", "Ga", "Ga", "Ga", "O", "O", "O", "O", "O", "O", "Ga", "Ga", "Ga", "O", "O", "O", "Ga", "Ga", "Ga", "O", "O", "O", "O", "O", "O", "Ga", "Ga", "Ga", "O", "O", "O", "Ga", "Ga", "Ga", "O", "O", "O", "O", "O", "O", "Ga", "Ga", "Ga", "O", "O", "O", "Ga", "Ga", "Ga", "O", "O", "O", "O", "O", "O", "Nb", "Nb", "Nb", "S", "S", "S", "S", "S", "S", "Nb", "Nb", "Nb", "Nb", "Nb", "Nb", "S", "S", "S", "S", "S", "S", "Nb", "Nb", "Nb", "Nb", "Nb", "Nb", "S", "S", "S", "S", "S", "S", "Nb", "Nb", "Nb", "Nb", "Nb", "Nb"], "cartesian_positions_angstrom": [[-9.211, 3.394, -14.121], [-5.96, 2.465, -14.324], [-3.467, 4.54, -14.317], [-8.454, 0.399, -14.258], [-6.645, 5.597, -13.922], [-2.659, 1.461, -13.904], [-9.104, 5.101, -12.356], [-4.562, 5.738, -12.114], [-4.619, 3.96, -11.736], [-1.479, 4.228, -11.728], [-7.697, 4.129, -11.668], [-1.703, 0.127, -10.876], [-4.391, 0.163, -10.845], [-7.594, 0.185, -10.791], [-1.54, 3.33, -10.128], [-7.596, 3.245, -10.077], [-4.578, 3.292, -10.034], [-9.158, 2.284, -9.983], [-3.036, 2.334, -9.921], [-6.074, 2.263, -9.932], [-6.062, 0.386, -9.577], [-9.111, 0.426, -9.547], [-3.044, 0.495, -9.362], [-7.57, 4.679, -8.875], [-1.551, 4.708, -8.884], [-4.561, 4.691, -8.819], [-1.503, 0.627, -8.164], [-7.593, 0.606, -8.171], [-4.581, 0.625, -8.159], [-9.112, 4.865, -7.412], [-3.042, 4.834, -7.399], [-6.079, 4.835, -7.396], [-9.104, 2.935, -7.218], [-3.045, 2.909, -7.197], [-6.079, 2.92, -7.187], [-7.598, 1.932, -6.815], [-1.505, 1.967, -6.8], [-4.569, 1.947, -6.788], [-1.522, 5.191, -6.29], [-7.594, 5.21, -6.284], [-4.56, 5.215, -6.278], [-7.6, 1.478, -5.062], [-4.558, 1.469, -5.051], [-1.516, 1.481, -5.06], [-1.519, 4.751, -4.484], [-7.596, 4.751, -4.484], [-4.557, 4.751, -4.484], [-9.115, 3.757, -4.196], [-6.076, 3.757, -4.196], [-3.038, 3.757, -4.196], [-9.115, 1.848, -3.866], [-6.076, 1.848, -3.866], [-3.038, 1.848, -3.866], [-1.519, 6.085, -3.178], [-7.596, 6.085, -3.178], [-4.557, 6.085, -3.178], [-7.596, 2.013, -2.462], [-4.557, 2.013, -2.462], [-1.519, 2.013, -2.462], [-7.596, 0.123, -1.775], [-4.557, 0.123, -1.775], [-1.519, 0.123, -1.775], [-9.115, 4.341, -1.445], [-6.076, 4.341, -1.445], [-3.038, 4.341, -1.445], [-7.596, 3.348, -1.156], [-4.557, 3.348, -1.156], [-1.519, 3.348, -1.156], [-9.115, 0.476, -0.616], [-6.076, 0.476, -0.616], [-3.038, 0.476, -0.616], [-7.596, 2.88, 0.616], [-4.557, 2.88, 0.616], [-1.519, 2.88, 0.616], [-9.115, 0.008, 1.156], [-6.076, 0.008, 1.156], [-3.038, 0.008, 1.156], [-9.115, 5.143, 1.445], [-6.076, 5.143, 1.445], [-3.038, 5.143, 1.445], [-9.115, 3.233, 1.775], [-6.076, 3.233, 1.775], [-3.038, 3.233, 1.775], [-9.115, 1.343, 2.462], [-6.076, 1.343, 2.462], [-3.038, 1.343, 2.462], [-7.596, 3.399, 3.178], [-4.557, 3.399, 3.178], [-1.519, 3.399, 3.178], [-7.596, 1.509, 3.866], [-4.557, 1.509, 3.866], [-1.519, 1.509, 3.866], [-9.115, 5.727, 4.196], [-6.076, 5.727, 4.196], [-3.038, 5.727, 4.196], [-7.596, 4.734, 4.484], [-4.557, 4.734, 4.484], [-1.519, 4.734, 4.484], [-9.114, 1.875, 5.062], [-6.078, 1.876, 5.056], [-3.037, 1.878, 5.052], [-7.6, 4.274, 6.281], [-4.562, 4.27, 6.276], [-1.515, 4.275, 6.284], [-6.08, 1.413, 6.803], [-3.035, 1.414, 6.799], [-9.11, 1.42, 6.815], [-4.558, 0.432, 7.181], [-1.515, 0.433, 7.183], [-7.596, 0.436, 7.214], [-3.043, 4.633, 7.395], [-6.081, 4.635, 7.4], [-9.111, 4.639, 7.41], [-3.031, 2.74, 8.151], [-6.092, 2.738, 8.156], [-9.101, 2.738, 8.191], [-1.528, 4.8, 8.832], [-4.55, 4.8, 8.837], [-7.593, 4.808, 8.842], [-4.579, 2.915, 9.465], [-1.486, 2.947, 9.523], [-7.601, 2.948, 9.578], [-4.556, 1.053, 9.923], [-1.51, 1.076, 9.945], [-7.61, 1.05, 10.047], [-3.034, 0.079, 10.048], [-6.066, 0.065, 10.075], [-0.021, 0.047, 10.076], [-3.032, 3.127, 10.746], [-6.053, 3.192, 10.76], [-9.119, 3.344, 10.837], [-4.578, 5.365, 11.684], [-1.683, 5.327, 11.715], [-7.462, 5.354, 11.72], [-3.313, 4.028, 12.386], [-9.115, 4.52, 12.442], [-5.99, 4.053, 12.551], [-4.622, 2.407, 13.847], [-7.846, 3.38, 14.213], [-7.162, 0.356, 14.057], [-1.263, 1.336, 14.391], [-1.888, 4.317, 14.262], [-5.299, 5.5, 14.486], [-2.914, 2.738, 15.742], [-5.777, 3.506, 15.87], [-9.274, 4.911, 15.836], [-3.171, 5.581, 15.892], [-5.413, 0.794, 15.719], [-8.344, 1.484, 15.851], [-3.28, 0.862, 17.362], [-6.567, 1.898, 17.676], [-0.757, 2.932, 17.367], [-4.043, 3.928, 17.664], [-7.28, 4.981, 17.366], [-1.466, 6.004, 17.69], [-2.473, 2.484, 19.12], [-6.111, 3.832, 19.253], [-9.021, 4.534, 19.129], [-3.574, 5.884, 19.24], [-4.986, 0.452, 19.149], [-8.65, 1.823, 19.261], [-4.537, 2.386, 20.702], [-7.824, 3.414, 21.047], [-2.006, 4.435, 20.711], [-5.274, 5.434, 20.982], [-7.084, 0.349, 20.696], [-1.272, 1.377, 21.002], [-2.853, 2.807, 22.545], [-5.683, 3.533, 22.635], [-9.404, 4.886, 22.526], [-3.199, 5.59, 22.65], [-5.274, 0.74, 22.486], [-8.321, 1.442, 22.613]]}, "structure_relaxed_in_r2scan": {"lattice_angstrom": [[-1.519, 6.128, 0.0], [-9.115, 0.0, 0.0], [2.578, -1.63, 38.244]], "species": ["S", "S", "S", "S", "S", "S", "Nb", "Nb", "O", "O", "O", "O", "O", "O", "Ga", "Ga", "Ga", "O", "O", "O", "Ga", "Ga", "Ga", "O", "O", "O", "O", "O", "O", "Ga", "Ga", "Ga", "O", "O", "O", "Ga", "Ga", "Ga", "O", "O", "O", "O", "O", "O", "Ga", "Ga", "Ga", "O", "O", "O", "Ga", "Ga", "Ga", "O", "O", "O", "O", "O", "O", "Ga", "Ga", "Ga", "O", "O", "O", "Ga", "Ga", "Ga", "O", "O", "O", "O", "O", "O", "Ga", "Ga", "Ga", "O", "O", "O", "Ga", "Ga", "Ga", "O", "O", "O", "O", "O", "O", "Ga", "Ga", "Ga", "O", "O", "O", "Ga", "Ga", "Ga", "O", "O", "O", "O", "O", "O", "Ga", "Ga", "Ga", "O", "O", "O", "Ga", "Ga", "Ga", "O", "O", "O", "O", "O", "O", "Ga", "Ga", "Ga", "O", "O", "O", "Ga", "Ga", "Ga", "O", "O", "O", "O", "O", "O", "Nb", "Nb", "Nb", "S", "S", "S", "S", "S", "S", "Nb", "Nb", "Nb", "Nb", "Nb", "Nb", "S", "S", "S", "S", "S", "S", "Nb", "Nb", "Nb", "Nb", "Nb", "Nb", "S", "S", "S", "S", "S", "S", "Nb", "Nb", "Nb", "Nb", "Nb", "Nb"], "cartesian_positions_angstrom": [[-9.14, 3.4, -14.061], [-5.882, 2.522, -14.19], [-3.339, 4.615, -14.207], [-8.354, 0.456, -14.181], [-6.65, 5.669, -13.811], [-2.556, 1.542, -13.828], [-9.039, 5.116, -12.324], [-4.584, 5.698, -12.24], [-4.627, 3.967, -11.704], [-1.428, 4.267, -11.68], [-7.652, 4.152, -11.595], [-1.717, 0.139, -10.77], [-4.394, 0.173, -10.739], [-7.585, 0.189, -10.736], [-1.539, 3.341, -10.116], [-7.601, 3.24, -10.03], [-4.584, 3.313, -10.02], [-9.164, 2.296, -9.916], [-3.039, 2.386, -9.826], [-6.074, 2.284, -9.845], [-6.008, 0.385, -9.617], [-9.194, 0.4, -9.645], [-3.045, 0.498, -9.405], [-7.581, 4.679, -8.819], [-1.541, 4.716, -8.842], [-4.572, 4.672, -8.751], [-1.524, 0.626, -8.111], [-7.599, 0.611, -8.135], [-4.559, 0.625, -8.095], [-9.114, 4.903, -7.428], [-3.043, 4.861, -7.404], [-6.079, 4.86, -7.39], [-9.108, 2.964, -7.136], [-3.041, 2.946, -7.084], [-6.087, 2.946, -7.086], [-7.604, 1.928, -6.823], [-1.506, 1.971, -6.803], [-4.567, 1.959, -6.786], [-1.522, 5.213, -6.26], [-7.598, 5.228, -6.252], [-4.557, 5.234, -6.242], [-7.601, 1.498, -5.033], [-4.558, 1.491, -5.018], [-1.515, 1.5, -5.03], [-1.519, 4.751, -4.484], [-7.596, 4.751, -4.484], [-4.557, 4.751, -4.484], [-9.115, 3.757, -4.196], [-6.076, 3.757, -4.196], [-3.038, 3.757, -4.196], [-9.115, 1.848, -3.866], [-6.076, 1.848, -3.866], [-3.038, 1.848, -3.866], [-1.519, 6.085, -3.178], [-7.596, 6.085, -3.178], [-4.557, 6.085, -3.178], [-7.596, 2.013, -2.462], [-4.557, 2.013, -2.462], [-1.519, 2.013, -2.462], [-7.596, 0.123, -1.775], [-4.557, 0.123, -1.775], [-1.519, 0.123, -1.775], [-9.115, 4.341, -1.445], [-6.076, 4.341, -1.445], [-3.038, 4.341, -1.445], [-7.596, 3.348, -1.156], [-4.557, 3.348, -1.156], [-1.519, 3.348, -1.156], [-9.115, 0.476, -0.616], [-6.076, 0.476, -0.616], [-3.038, 0.476, -0.616], [-7.596, 2.88, 0.616], [-4.557, 2.88, 0.616], [-1.519, 2.88, 0.616], [-9.115, 0.008, 1.156], [-6.076, 0.008, 1.156], [-3.038, 0.008, 1.156], [-9.115, 5.143, 1.445], [-6.076, 5.143, 1.445], [-3.038, 5.143, 1.445], [-9.115, 3.233, 1.775], [-6.076, 3.233, 1.775], [-3.038, 3.233, 1.775], [-9.115, 1.343, 2.462], [-6.076, 1.343, 2.462], [-3.038, 1.343, 2.462], [-7.596, 3.399, 3.178], [-4.557, 3.399, 3.178], [-1.519, 3.399, 3.178], [-7.596, 1.509, 3.866], [-4.557, 1.509, 3.866], [-1.519, 1.509, 3.866], [-9.115, 5.727, 4.196], [-6.076, 5.727, 4.196], [-3.038, 5.727, 4.196], [-7.596, 4.734, 4.484], [-4.557, 4.734, 4.484], [-1.519, 4.734, 4.484], [-9.115, 1.855, 5.037], [-6.078, 1.86, 5.023], [-3.038, 1.861, 5.025], [-7.604, 4.254, 6.248], [-4.556, 4.26, 6.249], [-1.513, 4.263, 6.257], [-6.078, 1.403, 6.797], [-3.038, 1.408, 6.803], [-9.117, 1.415, 6.823], [-4.558, 0.404, 7.083], [-1.52, 0.412, 7.111], [-7.598, 0.416, 7.121], [-3.036, 4.614, 7.41], [-6.082, 4.612, 7.4], [-9.113, 4.62, 7.418], [-3.038, 2.737, 8.115], [-6.08, 2.732, 8.105], [-9.112, 2.738, 8.157], [-1.533, 4.802, 8.816], [-4.55, 4.796, 8.792], [-7.599, 4.805, 8.78], [-4.585, 2.9, 9.486], [-1.487, 2.95, 9.575], [-7.615, 2.942, 9.598], [-4.545, 1.016, 9.828], [-1.503, 1.052, 9.9], [-7.611, 1.021, 9.946], [-3.023, 0.057, 10.044], [-6.064, 0.054, 10.043], [-0.016, 0.025, 10.123], [-3.061, 3.127, 10.707], [-6.075, 3.181, 10.696], [-9.11, 3.35, 10.775], [-4.537, 5.339, 11.66], [-1.631, 5.298, 11.727], [-7.432, 5.347, 11.649], [-3.301, 4.012, 12.421], [-9.018, 4.495, 12.505], [-5.941, 4.041, 12.543], [-4.614, 2.404, 13.923], [-7.831, 3.282, 14.207], [-7.098, 0.324, 14.088], [-1.246, 1.312, 14.373], [-1.817, 4.292, 14.272], [-5.333, 5.473, 14.481], [-2.883, 2.718, 15.759], [-5.826, 3.498, 15.885], [-9.227, 4.895, 15.888], [-3.203, 5.56, 15.871], [-5.366, 0.79, 15.767], [-8.35, 1.49, 15.846], [-3.27, 0.889, 17.414], [-6.59, 1.881, 17.686], [-0.76, 2.924, 17.421], [-4.072, 3.923, 17.662], [-7.283, 4.974, 17.435], [-1.495, 5.985, 17.673], [-2.498, 2.514, 19.191], [-6.112, 3.765, 19.254], [-9.028, 4.548, 19.182], [-3.535, 5.854, 19.223], [-4.979, 0.476, 19.202], [-8.646, 1.755, 19.265], [-4.497, 2.368, 20.764], [-7.82, 3.383, 21.055], [-1.986, 4.438, 20.771], [-5.253, 5.395, 20.972], [-7.046, 0.338, 20.722], [-1.29, 1.351, 21.033], [-2.828, 2.82, 22.615], [-5.726, 3.484, 22.636], [-9.372, 4.866, 22.548], [-3.242, 5.608, 22.696], [-5.227, 0.702, 22.517], [-8.336, 1.407, 22.612]]}}, {"contact_face": "(0001)", "contact_strains_percent": [3.4, -4.4], "area_angstrom2": 74.5, "formula": "Ga64Nb40O104S40", "electron_barrier_eV": -0.04, "hole_barrier_eV": 4.22, "interface_energy_J_per_m2": -0.76, "rough_electron_barriers_at_the_semiconductors_upper_and_lower_faces_from_the_field_in_its_middle_eV": [0.05, -0.12], "k_mesh": [4, 2, 1], "largest_force_eV_per_angstrom": 0.089, "relaxation_settled": true, "thickest_mixed_layer_angstrom": 0.0, "contact_atoms": 80, "contact_atoms_over_3.6_angstrom_from_the_semiconductors": 56, "structure_from_the_learned_potential": {"lattice_angstrom": [[-1.519, 6.128, 0.0], [-12.153, 0.0, 0.0], [-1.946, -0.033, 41.742]], "species": ["S", "S", "S", "S", "S", "S", "S", "S", "Nb", "Nb", "Nb", "Nb", "O", "O", "O", "O", "O", "O", "O", "O", "Ga", "Ga", "O", "Ga", "O", "O", "Ga", "O", "Ga", "Ga", "Ga", "Ga", "O", "O", "O", "O", "O", "O", "O", "O", "Ga", "Ga", "Ga", "Ga", "O", "O", "O", "O", "Ga", "Ga", "Ga", "Ga", "O", "O", "O", "O", "O", "O", "O", "O", "Ga", "Ga", "Ga", "Ga", "O", "O", "O", "O", "Ga", "Ga", "Ga", "Ga", "O", "O", "O", "O", "O", "O", "O", "O", "Ga", "Ga", "Ga", "Ga", "O", "O", "O", "O", "Ga", "Ga", "Ga", "Ga", "O", "O", "O", "O", "O", "O", "O", "O", "Ga", "Ga", "Ga", "Ga", "O", "O", "O", "O", "Ga", "Ga", "Ga", "Ga", "O", "O", "O", "O", "O", "O", "O", "O", "Ga", "Ga", "Ga", "Ga", "O", "O", "O", "O", "Ga", "Ga", "Ga", "Ga", "O", "O", "O", "O", "O", "O", "O", "O", "Ga", "Ga", "Ga", "Ga", "O", "O", "O", "O", "Ga", "Ga", "Ga", "Ga", "O", "O", "O", "O", "O", "O", "O", "O", "Ga", "Ga", "Ga", "Ga", "O", "O", "O", "Ga", "O", "Ga", "Ga", "Ga", "O", "O", "O", "O", "O", "O", "O", "Nb", "O", "Nb", "Nb", "Nb", "S", "S", "S", "S", "S", "S", "S", "S", "Nb", "Nb", "Nb", "Nb", "Nb", "Nb", "Nb", "Nb", "S", "S", "S", "S", "S", "S", "S", "S", "Nb", "Nb", "Nb", "Nb", "Nb", "Nb", "Nb", "Nb", "S", "S", "S", "S", "S", "S", "S", "S", "Nb", "Nb", "Nb", "Nb", "Nb", "Nb", "Nb", "Nb", "S", "S", "S", "S", "S", "S", "S", "S", "Nb", "Nb", "Nb", "Nb", "Nb", "Nb", "Nb", "Nb"], "cartesian_positions_angstrom": [[-2.87, 3.332, -14.387], [-11.856, 2.546, -14.027], [-9.346, 4.826, -14.342], [-2.098, 0.279, -14.32], [-8.681, 1.748, -14.272], [-12.591, 5.622, -13.968], [-6.173, 4.09, -13.98], [-5.315, 1.06, -13.921], [-7.068, 1.947, -12.491], [-7.632, 5.532, -12.39], [-10.538, 5.949, -12.395], [-2.994, 4.945, -12.394], [-10.594, 4.179, -11.749], [-4.419, 4.029, -11.743], [-1.554, 4.038, -11.733], [-7.904, 3.68, -11.59], [-7.53, 0.351, -10.955], [-1.498, 0.079, -10.889], [-10.384, 0.26, -10.816], [-4.766, -0.052, -10.771], [-10.606, 3.341, -10.16], [-1.482, 3.213, -10.089], [-6.086, 2.31, -10.116], [-4.532, 3.273, -10.067], [-12.098, 2.272, -9.993], [-3.04, 2.226, -9.998], [-7.638, 3.302, -9.834], [-9.156, 2.338, -9.649], [-12.057, 0.377, -9.694], [-3.089, 0.34, -9.679], [-6.044, 0.45, -9.448], [-9.16, 0.464, -9.378], [-1.48, 4.668, -8.926], [-4.57, 4.672, -8.879], [-10.585, 4.697, -8.837], [-7.626, 4.723, -8.725], [-1.514, 0.587, -8.231], [-7.571, 0.656, -8.17], [-4.545, 0.639, -8.16], [-10.669, 0.58, -8.112], [-3.019, 4.883, -7.448], [-12.161, 4.829, -7.411], [-9.131, 4.835, -7.364], [-6.076, 4.888, -7.368], [-6.08, 2.934, -7.25], [-3.02, 2.942, -7.242], [-12.158, 2.915, -7.205], [-9.114, 2.931, -7.06], [-1.522, 1.901, -6.86], [-4.536, 1.982, -6.816], [-10.65, 1.933, -6.796], [-7.584, 1.951, -6.773], [-1.524, 5.19, -6.289], [-10.644, 5.228, -6.274], [-7.597, 5.246, -6.254], [-4.546, 5.194, -6.288], [-10.64, 1.471, -5.043], [-7.583, 1.466, -5.04], [-4.558, 1.505, -5.07], [-1.526, 1.49, -5.08], [-1.519, 4.751, -4.484], [-10.634, 4.751, -4.484], [-7.596, 4.751, -4.484], [-4.557, 4.751, -4.484], [-12.153, 3.757, -4.196], [-9.115, 3.757, -4.196], [-6.076, 3.757, -4.196], [-3.038, 3.757, -4.196], [-12.153, 1.848, -3.866], [-9.115, 1.848, -3.866], [-6.076, 1.848, -3.866], [-3.038, 1.848, -3.866], [-1.519, 6.085, -3.178], [-10.634, 6.085, -3.178], [-7.596, 6.085, -3.178], [-4.557, 6.085, -3.178], [-10.634, 2.013, -2.462], [-7.596, 2.013, -2.462], [-4.557, 2.013, -2.462], [-1.519, 2.013, -2.462], [-10.634, 0.123, -1.775], [-7.596, 0.123, -1.775], [-4.557, 0.123, -1.775], [-1.519, 0.123, -1.775], [-12.153, 4.341, -1.445], [-9.115, 4.341, -1.445], [-6.076, 4.341, -1.445], [-3.038, 4.341, -1.445], [-10.634, 3.348, -1.156], [-7.596, 3.348, -1.156], [-4.557, 3.348, -1.156], [-1.519, 3.348, -1.156], [-12.153, 0.476, -0.616], [-9.115, 0.476, -0.616], [-6.076, 0.476, -0.616], [-3.038, 0.476, -0.616], [-10.634, 2.88, 0.616], [-7.596, 2.88, 0.616], [-4.557, 2.88, 0.616], [-1.519, 2.88, 0.616], [-12.153, 0.008, 1.156], [-9.115, 0.008, 1.156], [-6.076, 0.008, 1.156], [-3.038, 0.008, 1.156], [-12.153, 5.143, 1.445], [-9.115, 5.143, 1.445], [-6.076, 5.143, 1.445], [-3.038, 5.143, 1.445], [-12.153, 3.233, 1.775], [-9.115, 3.233, 1.775], [-6.076, 3.233, 1.775], [-3.038, 3.233, 1.775], [-12.153, 1.343, 2.462], [-9.115, 1.343, 2.462], [-6.076, 1.343, 2.462], [-3.038, 1.343, 2.462], [-10.634, 3.399, 3.178], [-7.596, 3.399, 3.178], [-4.557, 3.399, 3.178], [-1.519, 3.399, 3.178], [-10.634, 1.509, 3.866], [-7.596, 1.509, 3.866], [-4.557, 1.509, 3.866], [-1.519, 1.509, 3.866], [-12.153, 5.727, 4.196], [-9.115, 5.727, 4.196], [-6.076, 5.727, 4.196], [-3.038, 5.727, 4.196], [-10.634, 4.734, 4.484], [-7.596, 4.734, 4.484], [-4.557, 4.734, 4.484], [-1.519, 4.734, 4.484], [-12.154, 1.878, 5.029], [-9.099, 1.893, 5.057], [-6.078, 1.882, 5.062], [-3.051, 1.876, 5.046], [-10.612, 4.274, 6.276], [-7.595, 4.302, 6.317], [-4.568, 4.276, 6.291], [-1.53, 4.264, 6.254], [-12.162, 1.361, 6.762], [-9.104, 1.418, 6.806], [-3.049, 1.411, 6.794], [-6.068, 1.432, 6.816], [-10.615, 0.416, 7.081], [-1.543, 0.415, 7.135], [-4.57, 0.436, 7.21], [-7.58, 0.465, 7.236], [-12.17, 4.641, 7.382], [-9.128, 4.664, 7.43], [-6.061, 4.653, 7.426], [-3.025, 4.637, 7.407], [-12.17, 2.733, 8.034], [-3.078, 2.733, 8.13], [-6.08, 2.744, 8.211], [-9.083, 2.722, 8.224], [-10.59, 4.786, 8.806], [-1.553, 4.788, 8.773], [-4.616, 4.802, 8.891], [-7.665, 4.8, 8.963], [-10.701, 2.83, 9.368], [-1.525, 2.878, 9.412], [-7.542, 2.925, 9.521], [-4.529, 2.96, 9.577], [-10.734, 0.954, 9.734], [-1.51, 1.006, 9.887], [-4.56, 1.081, 9.984], [-10.724, 6.145, 10.057], [-7.685, 1.094, 10.085], [-3.03, 0.066, 10.132], [-6.126, 0.127, 10.122], [-1.581, 5.998, 10.263], [-12.191, 3.384, 10.504], [-2.962, 3.237, 10.707], [-6.131, 3.294, 10.901], [-9.68, 3.155, 11.134], [-11.065, 5.464, 11.744], [-4.412, 5.27, 11.79], [-7.381, 5.604, 11.815], [-11.206, 3.348, 12.187], [-11.897, 1.553, 12.164], [-6.095, 4.493, 12.469], [-2.588, 4.193, 12.389], [-12.665, 6.045, 12.802], [-4.856, 3.229, 14.32], [-1.634, 2.611, 14.074], [-11.3, 4.738, 14.468], [-8.073, 3.971, 14.089], [-4.122, 0.189, 14.408], [-10.471, 1.78, 14.538], [-2.519, 5.698, 14.251], [-7.353, 0.956, 14.12], [-12.221, 2.941, 15.943], [-12.963, 6.048, 15.952], [-2.798, 3.85, 15.828], [-2.116, 0.908, 15.849], [-6.442, 4.484, 15.894], [-5.711, 1.39, 15.874], [-9.142, 5.378, 15.801], [-8.376, 2.32, 15.844], [-12.615, 1.236, 17.742], [-13.367, 4.303, 17.724], [-3.673, 2.048, 17.472], [-4.414, 5.104, 17.444], [-6.854, 2.762, 17.737], [-7.627, 5.824, 17.713], [-10.103, 3.519, 17.41], [-9.328, 0.446, 17.412], [-11.744, 3.084, 19.27], [-12.499, 6.141, 19.272], [-3.22, 3.771, 19.241], [-2.465, 0.682, 19.241], [-6.054, 4.62, 19.276], [-5.298, 1.547, 19.285], [-9.664, 5.245, 19.2], [-8.906, 2.19, 19.198], [-10.543, 1.753, 20.925], [-11.301, 4.817, 20.926], [-1.649, 2.516, 20.942], [-2.41, 5.581, 20.945], [-4.87, 3.289, 20.942], [-4.117, 0.218, 20.95], [-8.105, 4.024, 20.917], [-7.347, 0.962, 20.926], [-11.718, 3.09, 22.595], [-12.485, 6.144, 22.59], [-3.232, 3.742, 22.654], [-2.479, 0.667, 22.657], [-6.074, 4.606, 22.605], [-5.312, 1.562, 22.605], [-9.644, 5.262, 22.639], [-8.891, 2.211, 22.643], [-12.584, 1.231, 24.104], [-13.336, 4.295, 24.112], [-3.656, 2.005, 24.453], [-4.423, 5.068, 24.44], [-6.901, 2.774, 24.175], [-7.646, 5.849, 24.154], [-10.086, 3.54, 24.445], [-9.341, 0.476, 24.425], [-12.19, 2.926, 25.934], [-12.947, 6.027, 25.908], [-2.711, 3.877, 26.03], [-1.954, 0.812, 26.032], [-6.494, 4.509, 25.975], [-5.744, 1.441, 25.975], [-9.237, 5.424, 26.022], [-8.511, 2.298, 26.044]]}, "structure_relaxed_in_r2scan": {"lattice_angstrom": [[-1.519, 6.128, 0.0], [-12.153, 0.0, 0.0], [-1.882, -0.027, 41.665]], "species": ["S", "S", "S", "S", "S", "S", "S", "S", "Nb", "Nb", "Nb", "Nb", "O", "O", "O", "O", "O", "O", "O", "O", "Ga", "Ga", "O", "Ga", "O", "O", "Ga", "O", "Ga", "Ga", "Ga", "Ga", "O", "O", "O", "O", "O", "O", "O", "O", "Ga", "Ga", "Ga", "Ga", "O", "O", "O", "O", "Ga", "Ga", "Ga", "Ga", "O", "O", "O", "O", "O", "O", "O", "O", "Ga", "Ga", "Ga", "Ga", "O", "O", "O", "O", "Ga", "Ga", "Ga", "Ga", "O", "O", "O", "O", "O", "O", "O", "O", "Ga", "Ga", "Ga", "Ga", "O", "O", "O", "O", "Ga", "Ga", "Ga", "Ga", "O", "O", "O", "O", "O", "O", "O", "O", "Ga", "Ga", "Ga", "Ga", "O", "O", "O", "O", "Ga", "Ga", "Ga", "Ga", "O", "O", "O", "O", "O", "O", "O", "O", "Ga", "Ga", "Ga", "Ga", "O", "O", "O", "O", "Ga", "Ga", "Ga", "Ga", "O", "O", "O", "O", "O", "O", "O", "O", "Ga", "Ga", "Ga", "Ga", "O", "O", "O", "O", "Ga", "Ga", "Ga", "Ga", "O", "O", "O", "O", "O", "O", "O", "O", "Ga", "Ga", "Ga", "Ga", "O", "O", "O", "Ga", "O", "Ga", "Ga", "Ga", "O", "O", "O", "O", "O", "O", "O", "Nb", "O", "Nb", "Nb", "Nb", "S", "S", "S", "S", "S", "S", "S", "S", "Nb", "Nb", "Nb", "Nb", "Nb", "Nb", "Nb", "Nb", "S", "S", "S", "S", "S", "S", "S", "S", "Nb", "Nb", "Nb", "Nb", "Nb", "Nb", "Nb", "Nb", "S", "S", "S", "S", "S", "S", "S", "S", "Nb", "Nb", "Nb", "Nb", "Nb", "Nb", "Nb", "Nb", "S", "S", "S", "S", "S", "S", "S", "S", "Nb", "Nb", "Nb", "Nb", "Nb", "Nb", "Nb", "Nb"], "cartesian_positions_angstrom": [[-2.875, 3.335, -14.376], [-11.877, 2.564, -14.032], [-9.355, 4.843, -14.305], [-2.101, 0.32, -14.29], [-8.747, 1.781, -14.232], [-12.622, 5.638, -13.973], [-6.205, 4.093, -13.996], [-5.3, 1.089, -13.907], [-7.064, 2.055, -12.599], [-7.7, 5.548, -12.463], [-10.522, 5.939, -12.421], [-3.036, 4.914, -12.436], [-10.641, 4.201, -11.698], [-4.455, 4.031, -11.714], [-1.568, 4.09, -11.709], [-7.804, 3.695, -11.553], [-7.54, 0.381, -10.937], [-1.51, 0.062, -10.852], [-10.409, 0.286, -10.79], [-4.742, -0.014, -10.742], [-10.61, 3.335, -10.146], [-1.483, 3.238, -10.102], [-6.065, 2.336, -9.961], [-4.52, 3.288, -10.041], [-12.111, 2.285, -9.94], [-3.026, 2.247, -9.936], [-7.627, 3.301, -9.814], [-9.155, 2.358, -9.609], [-12.061, 0.376, -9.753], [-3.102, 0.342, -9.738], [-6.052, 0.457, -9.481], [-9.145, 0.472, -9.411], [-1.474, 4.681, -8.898], [-4.565, 4.69, -8.841], [-10.592, 4.698, -8.803], [-7.63, 4.73, -8.702], [-1.511, 0.607, -8.187], [-7.578, 0.654, -8.137], [-4.565, 0.645, -8.117], [-10.644, 0.592, -8.091], [-3.018, 4.919, -7.457], [-12.161, 4.857, -7.422], [-9.134, 4.858, -7.368], [-6.072, 4.925, -7.371], [-6.083, 2.969, -7.149], [-3.024, 2.975, -7.164], [-12.154, 2.943, -7.133], [-9.113, 2.954, -7.0], [-1.523, 1.922, -6.861], [-4.54, 1.993, -6.817], [-10.646, 1.942, -6.805], [-7.587, 1.962, -6.776], [-1.521, 5.208, -6.264], [-10.643, 5.239, -6.245], [-7.601, 5.262, -6.227], [-4.544, 5.22, -6.257], [-10.638, 1.492, -5.022], [-7.586, 1.486, -5.018], [-4.557, 1.524, -5.042], [-1.524, 1.512, -5.053], [-1.519, 4.751, -4.484], [-10.634, 4.751, -4.484], [-7.596, 4.751, -4.484], [-4.557, 4.751, -4.484], [-12.153, 3.757, -4.196], [-9.115, 3.757, -4.196], [-6.076, 3.757, -4.196], [-3.038, 3.757, -4.196], [-12.153, 1.848, -3.866], [-9.115, 1.848, -3.866], [-6.076, 1.848, -3.866], [-3.038, 1.848, -3.866], [-1.519, 6.085, -3.178], [-10.634, 6.085, -3.178], [-7.596, 6.085, -3.178], [-4.557, 6.085, -3.178], [-10.634, 2.013, -2.462], [-7.596, 2.013, -2.462], [-4.557, 2.013, -2.462], [-1.519, 2.013, -2.462], [-10.634, 0.123, -1.775], [-7.596, 0.123, -1.775], [-4.557, 0.123, -1.775], [-1.519, 0.123, -1.775], [-12.153, 4.341, -1.445], [-9.115, 4.341, -1.445], [-6.076, 4.341, -1.445], [-3.038, 4.341, -1.445], [-10.634, 3.348, -1.156], [-7.596, 3.348, -1.156], [-4.557, 3.348, -1.156], [-1.519, 3.348, -1.156], [-12.153, 0.476, -0.616], [-9.115, 0.476, -0.616], [-6.076, 0.476, -0.616], [-3.038, 0.476, -0.616], [-10.634, 2.88, 0.616], [-7.596, 2.88, 0.616], [-4.557, 2.88, 0.616], [-1.519, 2.88, 0.616], [-12.153, 0.008, 1.156], [-9.115, 0.008, 1.156], [-6.076, 0.008, 1.156], [-3.038, 0.008, 1.156], [-12.153, 5.143, 1.445], [-9.115, 5.143, 1.445], [-6.076, 5.143, 1.445], [-3.038, 5.143, 1.445], [-12.153, 3.233, 1.775], [-9.115, 3.233, 1.775], [-6.076, 3.233, 1.775], [-3.038, 3.233, 1.775], [-12.153, 1.343, 2.462], [-9.115, 1.343, 2.462], [-6.076, 1.343, 2.462], [-3.038, 1.343, 2.462], [-10.634, 3.399, 3.178], [-7.596, 3.399, 3.178], [-4.557, 3.399, 3.178], [-1.519, 3.399, 3.178], [-10.634, 1.509, 3.866], [-7.596, 1.509, 3.866], [-4.557, 1.509, 3.866], [-1.519, 1.509, 3.866], [-12.153, 5.727, 4.196], [-9.115, 5.727, 4.196], [-6.076, 5.727, 4.196], [-3.038, 5.727, 4.196], [-10.634, 4.734, 4.484], [-7.596, 4.734, 4.484], [-4.557, 4.734, 4.484], [-1.519, 4.734, 4.484], [-12.156, 1.856, 5.005], [-9.104, 1.872, 5.035], [-6.077, 1.863, 5.039], [-3.05, 1.854, 5.025], [-10.613, 4.254, 6.247], [-7.599, 4.291, 6.288], [-4.578, 4.253, 6.259], [-1.532, 4.237, 6.223], [-12.166, 1.346, 6.764], [-9.113, 1.409, 6.815], [-3.056, 1.397, 6.8], [-6.076, 1.428, 6.821], [-10.621, 0.388, 7.003], [-1.549, 0.385, 7.049], [-4.579, 0.409, 7.139], [-7.586, 0.442, 7.156], [-12.173, 4.616, 7.395], [-9.132, 4.645, 7.435], [-6.068, 4.623, 7.432], [-3.034, 4.606, 7.408], [-12.161, 2.714, 8.006], [-3.083, 2.718, 8.107], [-6.108, 2.735, 8.183], [-9.085, 2.722, 8.194], [-10.603, 4.794, 8.764], [-1.56, 4.772, 8.721], [-4.608, 4.795, 8.836], [-7.675, 4.795, 8.924], [-10.695, 2.81, 9.397], [-1.538, 2.862, 9.437], [-7.552, 2.92, 9.555], [-4.558, 2.968, 9.642], [-10.722, 0.912, 9.681], [-1.512, 0.974, 9.813], [-4.567, 1.057, 9.94], [-10.727, 6.106, 10.085], [-7.69, 1.062, 10.029], [-3.031, 0.05, 10.114], [-6.13, 0.109, 10.122], [-1.569, 5.976, 10.248], [-12.192, 3.351, 10.462], [-2.97, 3.213, 10.694], [-6.128, 3.315, 10.83], [-9.72, 3.147, 11.07], [-11.033, 5.432, 11.763], [-4.395, 5.236, 11.723], [-7.41, 5.573, 11.795], [-11.253, 3.334, 12.224], [-11.962, 1.524, 12.143], [-6.086, 4.549, 12.508], [-2.554, 4.185, 12.412], [-12.699, 6.035, 12.767], [-4.8, 3.256, 14.284], [-1.619, 2.617, 14.092], [-11.247, 4.763, 14.435], [-8.042, 3.953, 14.088], [-4.097, 0.223, 14.352], [-10.414, 1.815, 14.428], [-2.535, 5.676, 14.228], [-7.296, 0.963, 14.1], [-12.125, 2.966, 15.916], [-12.906, 6.085, 15.904], [-2.77, 3.904, 15.881], [-2.071, 0.879, 15.852], [-6.388, 4.538, 15.847], [-5.666, 1.461, 15.845], [-9.093, 5.397, 15.79], [-8.325, 2.312, 15.83], [-12.528, 1.26, 17.66], [-13.267, 4.337, 17.634], [-3.593, 2.07, 17.5], [-4.34, 5.136, 17.485], [-6.776, 2.82, 17.654], [-7.547, 5.868, 17.632], [-10.027, 3.546, 17.426], [-9.27, 0.479, 17.421], [-11.775, 3.086, 19.225], [-12.525, 6.139, 19.234], [-3.029, 3.819, 19.252], [-2.287, 0.761, 19.249], [-6.062, 4.632, 19.242], [-5.316, 1.563, 19.232], [-9.522, 5.309, 19.187], [-8.752, 2.235, 19.191], [-10.468, 1.789, 20.869], [-11.217, 4.845, 20.874], [-1.554, 2.561, 20.925], [-2.322, 5.624, 20.926], [-4.793, 3.322, 20.882], [-4.037, 0.262, 20.891], [-8.019, 4.066, 20.865], [-7.262, 1.002, 20.875], [-11.682, 3.109, 22.544], [-12.453, 6.174, 22.523], [-3.123, 3.775, 22.562], [-2.361, 0.727, 22.563], [-6.084, 4.624, 22.535], [-5.346, 1.567, 22.531], [-9.492, 5.311, 22.541], [-8.73, 2.256, 22.527], [-12.494, 1.263, 24.068], [-13.255, 4.335, 24.065], [-3.586, 2.039, 24.354], [-4.345, 5.106, 24.343], [-6.83, 2.812, 24.166], [-7.571, 5.884, 24.138], [-10.006, 3.569, 24.331], [-9.263, 0.505, 24.313], [-12.119, 2.984, 25.847], [-12.889, 6.05, 25.856], [-2.64, 3.896, 25.934], [-1.881, 0.857, 25.94], [-6.434, 4.548, 25.902], [-5.697, 1.471, 25.914], [-9.203, 5.418, 25.924], [-8.502, 2.303, 25.931]]}}], "notes_on_the_results": {"notes": ["in cell 2 one or more of the contact's atoms have at least four O neighbours, as in their oxide, which the mixed layer's thickness can miss; the barrier is that of this reacted interface", "in cells 1 and 2 the two interfaces together hold much more O than the semiconductor's formula gives, as the search could add and remove atoms; a real contact with less O to draw on could have another barrier", "at electron barriers under 0.31 eV the Fermi level is inside r²SCAN's own conduction band, whose electrons may hold the barrier up", "a negative interface energy may mean that the two crystals gain by reacting, or may come from where a free chemical potential was put in its range. The barrier is that of the arrangements found, and another search could give a different one", "the search could add or remove atoms at the chemical potentials given, as if from a reservoir, and the interface energy includes what that gained; had the two crystals been their only source, with pure elements left over, the same cells would give 0.66 J/m², or less if those elements reacted in turn", "the valence edge is the highest level on the k-mesh, without spin–orbit coupling, so the gap and the hole barrier may be a little over this method's converged values"]}, "run_times": ["structure search with the learned potential PET-MAD, 3 runs (173 to 248 atoms): 852 to 1,318 s each on 16 vCPUs (AMD EPYC).", "r²SCAN relaxation, 2 runs (173 to 248 atoms): 356 to 872 s each on 16 vCPUs (Intel Xeon).", "r²SCAN single point (173 atoms): 1,697 s on 16 vCPUs (Intel Xeon).", "r²SCAN single point (248 atoms): 238 s on 16 vCPUs (Intel Xeon)."]}